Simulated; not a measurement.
{"step": "Mo(C6H6)2* → Mo(cyclo[CCHCHCHCHCH])(C6H6)* + H*", "abbreviations": {"C6H6": "benzene, C6H6"}, "face": "Mo(110)", "about": "Part of a network of reactions for the thermal atomic layer deposition of Mo on itself. The slab was cut from the crystal at rev-vdW-DF2's lattice (a = 3.149 Å), and is 6.7 Å thick, with its lowest 50% of atoms held. In rev-vdW-DF2's tests of this slab with Cl, CO and an adatom, a finer k-mesh than the energies' moved an energy of adsorption by up to 0.03 eV (1.5%), a wider cell (where the site was the same) by 0.02 eV (0.8%), and more held layers by 0.02 eV (0.9%), where the percentages are of those energies' mean size. ", "method": "Plane-wave PAW DFT in our DFT code. rev-vdW-DF2 made the structures and vibrations, from starts that learned potentials proposed, and r²SCAN+rVV10, optB88-vdW and RPBE are single points on those structures. optB88-vdW is close kin to rev-vdW-DF2, so their agreement shows little, and RPBE has no dispersion, so it binds large fragments too weakly. A star marks what is adsorbed. Each fragment is alone in its cell on a clean face, where a film that grows is crowded and rough. Energies are electronic, with no zero-point energy unless they say so. The slab is Mo100, with its lowest 50 atoms held, in a cell of 1.75 nm² by 25 Å, with a dipole correction. Its k-mesh is 2×2 shifted for structures and 3×3 for energies, which are extrapolated from a Gaussian smearing of 0.2 eV. Each energy had a search for lower electronic states. rev-vdW-DF2's also tested for a magnet, and the other methods have spin only where it found one. Wavenumbers are with the slab held still, so by the reduced mass the stretch of a bond to one of its atoms is too low, by up to about half where that atom is much the lighter. Reactants and products are each at their lowest found, and apart, from runs that aren't among those timed here. For a metal complex that any cycle doses, a whole silane, H2, O2, O3 and N2O, that is only among the forms in which it lands from the gas. Free molecules and solids were relaxed in rev-vdW-DF2 too, in cells and meshes of their own, and each method has one cutoff for them and the slab. Atoms count as bonded within 1.22 times the sum of their covalent radii plus 0.1 Å, and hollows of different stacking aren't told apart.", "search": "The learned potential PET-MAD began 18 scans and 40 guesses with the bonds half made, and refined the lowest, which it also tried at 24 other places. Another learned potential climbed from 32 copies of the lowest tops. DFT tried 3 of the lowest paths, and a lower one may exist. Moves between sites and conformers are taken to be faster than the step. One calculator jumped between all these structures, which is the likely cause of any warning on its trajectory's energy.", "known_errors": ["Against 15 barriers of small molecules on Ru, Rh, Ir and NiAl, derived from measurements (three are those of functionals that match molecular beams, one of them RPBE), the mean absolute error was 0.41 eV (46% of the mean size) in rev-vdW-DF2, 0.50 (55%) in r²SCAN+rVV10, 0.35 (39%) in optB88-vdW and 0.16 (18%) in RPBE. On average rev-vdW-DF2 put the 7 from the gas 0.56 eV (77%) too low, the 5 splittings on the surface 0.29 eV (31%) too low and the 3 recombinations 0.28 eV (22%) too high. In rev-vdW-DF2, 29 differences between them of over 0.2 eV (0.87 on average) were 58% off, and 86% had the right sign. So rev-vdW-DF2 missed our pass mark (0.2 eV and 25%, with differences under 50% off and 85% right in sign). RPBE met it. Trends between faces are barely tested. No measured case had a halogen, a precursor or a large ligand, or was on Mo or a silicide.", "In all 26 whole reactions that were checked against tabulated enthalpies (of metal halides, carbonyls and RuO₄), all four methods put the way from the gaseous precursor to the film too far uphill, by a mean 1.6 to 1.9 eV a molecule (47% to 57% of the mean size). Their spread doesn't show this error, and how it's shared among the steps is unknown.", "A random 162 steps were searched again on PET-MAD alone, about three times as hard and from another seed. In rev-vdW-DF2 its top was over 0.1 eV lower (about 14% of a typical barrier) in 24, and that much higher in 11. Only 10 of the lower ones were converged saddles that lead to the products, and those were at most 0.5 eV lower.", "As a test of the program alone, VASP made r²SCAN+rVV10 single points on the same structures for 1099 steps of smaller fragments without spin. Its barriers differed from our DFT code's by a mean 0.004 eV (0.6% of their mean size), and by at most 0.03."], "outcome": "The top is a saddle that was converged on DFT's forces, with a negative curvature along its mode. DFT relaxations from its two sides gave the structures before and after it. Those could stop at 0.05 eV/Å, so either may be a shelf and no true minimum.", "top_above_the_reactants_eV": {"rev-vdW-DF2": 0.67, "r²SCAN+rVV10": 0.72, "optB88-vdW": 0.69, "RPBE": 0.71, "range": "0.05 eV, 7% of their mean size (0.05 eV without RPBE)"}, "top_above_the_free_molecule_eV": {"rev-vdW-DF2": -1.34, "r²SCAN+rVV10": -1.53, "optB88-vdW": -1.17, "RPBE": 0.57, "range": "2.10 eV, 182% of their mean size (0.36 eV without RPBE)", "signs": "differ, but only by RPBE's"}, "reaction_energy_eV": {"rev-vdW-DF2": -3.58, "r²SCAN+rVV10": -3.86, "optB88-vdW": -3.44, "RPBE": -2.49, "range": "1.37 eV, 41% of their mean size (0.42 eV without RPBE)", "signs": "agree"}, "rates": {"about": "By transition-state theory, at kT/h over the highest in free energy of the top and the two sides, with no tunnelling, diffusion or count of equivalent paths. Where two fragments meet, a constant is per site, and is to be multiplied by both coverages. The adsorbate's atoms vibrate harmonically on a rigid slab, with imaginary modes and those under 50 cm⁻¹ raised to that, which understates the entropy of what is loosely bound.", "°C": [200, 300, 400], "forward": {"rev-vdW-DF2_zero_point_change_to_the_top_eV": -0.17, "rev-vdW-DF2_prefactor_over_the_top_at_300_°C_per_s": "1.2e+13", "log10_rate_constant_per_s": {"rev-vdW-DF2": [7.7, 8.7, 9.4], "r²SCAN+rVV10": [7.1, 8.2, 9.0], "optB88-vdW": [7.4, 8.5, 9.2], "RPBE": [7.2, 8.3, 9.0], "range": [0.6, 0.5, 0.4], "range_without_RPBE": [0.6, 0.5, 0.4]}}, "backward": {"rev-vdW-DF2_zero_point_change_to_the_top_eV": 0.07, "rev-vdW-DF2_prefactor_over_the_top_at_300_°C_per_s": "2.6e+14", "log10_rate_constant_per_s": {"rev-vdW-DF2": [-31.6, -23.5, -17.8], "r²SCAN+rVV10": [-35.2, -26.5, -20.4], "optB88-vdW": [-30.4, -22.5, -17.0], "RPBE": [-20.5, -14.4, -10.0], "range": [14.7, 12.1, 10.4], "range_without_RPBE": [4.8, 4.0, 3.4]}}, "from_the_gas": {"about": "Of an ideal gas that is trapped at every collision, and then either leaves or takes this step, on 15 sites a nm².", "collisions_per_site_and_s_at_10_Pa": [5100.0, 4600.0, 4300.0], "log10_chance_per_collision": {"rev-vdW-DF2": [0.0, 0.0, 0.0], "r²SCAN+rVV10": [0.0, 0.0, 0.0], "optB88-vdW": [0.0, 0.0, 0.0], "RPBE": [-7.3, -6.4, -5.8], "range": [7.3, 6.4, 5.8], "range_without_RPBE": [0.0, 0.0, 0.0]}}}, "in_rev-vdW-DF2": {"apart": {"Mo(C6H6)2*": "C to 3 Mo; C to 1 Mo (×5)", "Mo(cyclo[CCHCHCHCHCH])(C6H6)*": "Mo to 4 Mo; C to 1 Mo (×6); C to 2 Mo (×4); C to 3 Mo", "H*": "H to 3 Mo"}, "along_the_path": {"before": {"eV_against_the_top_on_the_structures_mesh": -0.68, "parting_C12–H13_Å": 1.12, "bonded": "C to 1 Mo (×5); C to 3 Mo"}, "top": {"eV_against_the_top_on_the_structures_mesh": 0.0, "parting_C12–H13_Å": 1.67, "bonded": "C to 1 Mo (×5); C to 3 Mo; H to 1 Mo"}, "after": {"eV_against_the_top_on_the_structures_mesh": -0.94, "parting_C12–H13_Å": 3.08, "bonded": "C to 1 Mo (×5); C to 3 Mo; H to 3 Mo"}}, "at_the_top": {"bonds_to_the_slab_Å": {"C2–Mo(s)": [2.25], "C4–Mo(s)": [2.67], "C6–Mo(s)": [2.43], "C8–Mo(s)": [2.66], "C10–Mo(s)": [2.25], "C12–Mo(s)": [2.16, 2.44, 2.44], "H13–Mo(s)": [1.81]}, "own_bonds_Å": {"Mo1–C2": 2.22, "Mo1–C4": 2.29, "C2–C4": 1.46, "Mo1–C6": 2.32, "C4–C6": 1.46, "Mo1–C8": 2.29, "C6–C8": 1.46, "Mo1–C10": 2.22, "C8–C10": 1.46, "Mo1–C12": 2.56, "C2–C12": 1.5, "C10–C12": 1.5, "Mo1–C14": 2.29, "Mo1–C16": 2.25, "C14–C16": 1.43, "Mo1–C18": 2.28, "C16–C18": 1.43, "Mo1–C20": 2.3, "C18–C20": 1.41, "Mo1–C22": 2.22, "C20–C22": 1.43, "Mo1–C24": 2.29, "C14–C24": 1.41, "C22–C24": 1.44}, "bader_charge_e": -0.85, "bader_charges_e": {"Mo1": 1.14, "C2": -0.33, "C4": -0.21, "C6": -0.25, "C8": -0.21, "C10": -0.33, "C12": -0.41, "C14": -0.1, "C16": -0.14, "C18": -0.11, "C20": -0.1, "C22": -0.14, "C24": -0.11}, "work_function_eV": {"clean": 4.84, "with_it": 3.93}, "d_band_centre_of_the_bonded_atoms_when_clean_eV": -0.2, "largest_move_of_a_slab_atom_Å": 0.16, "wavenumbers_cm-1": "1028i 34 38 48 77 83 116 121 168 192 252 279 290 325 353 367 373 380 414 440 493 539 553 571 595 606 609 670 677 714 771 797 809 822 830 848 855 878 888 899 904 926 955 969 990 997 1036 1039 1098 1103 1118 1122 1208 1257 1289 1305 1339 1343 1365 1405 1424 1427 1469 1567 2975 2982 3019 3024 3063 3080 3083 3087 3095 3098 3103", "structure_Å": "Mo1 0.00 0.00 4.03; C2 -1.06 -0.79 2.25; H3 -2.07 -1.19 2.42; C4 0.12 -1.64 2.43; H5 0.01 -2.69 2.70; C6 1.43 -1.02 2.52; H7 2.28 -1.62 2.85; C8 1.57 0.43 2.42; H9 2.54 0.88 2.68; C10 0.38 1.25 2.25; H11 0.43 2.34 2.41; C12 -0.84 0.58 1.69; H13 -2.17 1.56 1.89; C14 -0.23 1.63 5.62; H15 -0.18 2.71 5.46; C16 -1.47 0.95 5.44; H17 -2.37 1.50 5.17; C18 -1.53 -0.47 5.65; H19 -2.48 -0.99 5.54; C20 -0.36 -1.20 5.96; H21 -0.41 -2.28 6.07; C22 0.90 -0.53 5.99; H23 1.82 -1.09 6.17; C24 0.95 0.91 5.90; H25 1.91 1.43 5.99; Mo(s) -0.99 -1.21 0.04; Mo(s) 1.78 -1.28 0.13; Mo(s) 0.80 1.31 0.04; Mo(s) -2.03 1.42 0.09"}}, "notes": ["Mo(C6H6)2* is taken as it lands from the gas, with no full bond from its Mo to the slab. A form with one may be much lower, and may be the one in which it lands on another face.", "Whatever has over nine atoms other than H is in a wider cell than the rest. Each energy is taken against its own cell's clean slab."], "doubts": ["Some of these results are doubtful; see the notes after them."], "notes_on_the_results": {"doubts": ["Mo(cyclo[CCHCHCHCHCH])(C6H6)* has a ring that lies on the slab, and holds its Mo by only one carbon, so it's well on the way to splitting."]}, "run_times": ["a search for a fragment's poses with the learned potential PET-MAD (125 atoms): 539 s on 16 vCPUs (AMD EPYC).", "a search for a step's saddles with the learned potential PET-MAD (125 atoms): 1,010 s on 16 vCPUs (AMD EPYC).", "rev-vdW-DF2 search for a saddle and its ends in our DFT code, with the learned potential PET-MAD choosing the steps, 2 runs (125 atoms): 1,452 to 3,178 s each on 16 vCPUs (AMD EPYC).", "rev-vdW-DF2 relaxation of a slab in our DFT code (100 atoms): 112 s on 16 vCPUs (AMD EPYC).", "rev-vdW-DF2 single point on a slab in our DFT code, with a search for lower electronic states, 3 runs (100 to 125 atoms): 64 to 672 s each on 16 vCPUs (AMD EPYC).", "r²SCAN+rVV10 single point on a slab in our DFT code, with a search for lower electronic states, 2 runs (100 to 125 atoms): 253 to 280 s each on 16 vCPUs (AMD EPYC).", "optB88-vdW single point on a slab in our DFT code, with a search for lower electronic states, 2 runs (100 to 125 atoms): 78 to 113 s each on 16 vCPUs (AMD EPYC).", "RPBE single point on a slab in our DFT code, with a search for lower electronic states, 2 runs (100 to 125 atoms): 63 to 68 s each on 16 vCPUs (AMD EPYC).", "searches for saddles and their ends with a learned potential, and not DFT (125 atoms): 15 s on one shared H100.", "rev-vdW-DF2 force constants of an adsorbate by finite differences in our DFT code, 5 runs (125 atoms): 991 to 1,813 s each on 16 vCPUs (AMD EPYC)."]}